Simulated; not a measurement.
{"formula": "Na3Ho2SbSe6", "space_group": "C2/m", "property": "relaxed structure and formation energy", "method": {"name": "r²SCAN+rVV10", "program": "our DFT code"}, "notes": ["A learned potential took the relaxation's first steps, and DFT finished it. No distortion of lower symmetry was looked for, except any that an order of spins or orbitals brings, so the crystal may be unstable against one.", "The values with spin–orbit coupling rest on a further run, with no atom moved. All the others leave it out.", "The hull is built from a list of measured and predicted phases of these elements, in the same method. Most of those were relaxed by a learned potential and then loosely by DFT, which in a few left the potential's cell as it was.", "A label such as Na1 counts that element's sites, in the structure's order.", "The formation energy is relative to bcc Na, hcp Ho (taken without spin, though weak 5d moments would lower that metal by about 20 meV per atom in r²SCAN with 4f frozen), rhombohedral Sb and trigonal Se.", "Our list of phases has no other structure of this formula, so none was compared.", "Ho is calculated as trivalent, with its 4f electrons held in the core, so their moment and levels are left out. Its PAW file is pslibrary's, regenerated with an added f projector that was set by agreement with VASP.", "Holding 4f in the core leaves false steps in formation energy from one lanthanide to the next. The energy above the hull mostly cancels these steps. A frozen 4f shell overstates the lanthanides' contraction. In our r²SCAN tests against measured cells, insulators' volumes were typically 2% too large with Pr or Nd and 1 to 2% too small with Dy to Tm, against 0.5% too large with Y, La or Lu.", "The gap in r²SCAN+rVV10 is usually too narrow, but the 4f levels that are left out, above all Pr's and Tb's, can really lie inside a wide gap, and make the real one narrower still.", "Its values with spin–orbit coupling are our DFT code's without it, plus the changes that VASP finds in r²SCAN, since our DFT code can't add it with our PAW files that hold 4f electrons in the core."], "structure": {"cell": {"a": 7.106, "b": 12.305, "c": 7.256, "beta": 109.04}, "sites": [["Na", "2a", 0, 0, 0], ["Na", "4g", 0, 0.3368, 0], ["Ho", "4h", 0, 0.167, 0.5], ["Sb", "2d", 0, 0.5, 0.5], ["Se", "4i", 0.2413, 0, 0.7315], ["Se", "8j", 0.2454, 0.3322, 0.7326]], "relaxed_in": "r²SCAN+rVV10", "before_relaxation": {"source": "a calculated one from the Alexandria database", "space_group": "C2/m", "cell": {"a": 7.188, "b": 12.451, "c": 7.398, "beta": 108.89}, "sites": [["Na", "2a", 0, 0, 0], ["Na", "4g", 0, 0.3371, 0], ["Ho", "4h", 0, 0.1671, 0.5], ["Sb", "2d", 0, 0.5, 0.5], ["Se", "4i", 0.2401, 0, 0.7279], ["Se", "8j", 0.2442, 0.3322, 0.7291]]}}, "values": {"formation_energy_eV_per_atom": -1.572, "energy_above_hull_meV_per_atom": 8, "band_gap_eV": 2.4, "gap_is_direct": false, "least_direct_gap_eV": 2.67, "density_g_per_cm3": 5.51, "volume_Å3_per_atom": 24.99, "magnetic_order_without_4f_moments": "none", "formation_energy_with_spin_orbit_eV_per_atom": -1.565, "band_gap_with_spin_orbit_eV": 2.38, "least_direct_gap_with_spin_orbit_eV": 2.53, "dimensions_of_bonding": 3, "is_polar": false, "nearest_neighbours_Å": {"Ho–Se": 2.85, "Sb–Se": 2.87, "Na–Se": 2.98}, "neighbours": {"Na1": "6 Se (2 at 2.99 and 4 at 3.00 Å) [NaSe₆ octahedron, angles 86 to 94°]", "Na2": "6 Se (2 at 2.98, 2 at 3.00 and 2 at 3.01 Å) [NaSe₆ octahedron, angles 86 to 95°]", "Ho": "6 Se at 2.85 Å [HoSe₆ octahedron]", "Sb": "6 Se at 2.87 Å [SbSe₆ octahedron]", "Se1": "2 Ho at 2.85 Å, 1 Sb at 2.87 Å and 3 Na (2 at 2.98 and 1 at 2.99 Å)", "Se2": "2 Ho at 2.85 Å, 1 Sb at 2.87 Å and 3 Na (2 at 3.00 and 1 at 3.01 Å)"}, "lowest_mixture_of_other_formulas": [{"formula": "NaHoSe2", "space_group": "R-3m", "share_of_atoms": 0.667, "formation_energy_eV_per_atom": -1.994, "structure_is_from": "the Materials Project"}, {"formula": "NaSbSe2", "space_group": "C2/c", "share_of_atoms": 0.333, "formation_energy_eV_per_atom": -0.751, "structure_is_by_analogy": true}], "energy_above_that_mixture_meV_per_atom": 8}, "notes_on_the_results": {"notes": ["Through its 6 Se, each Na shares edges with 6 Na, 4 Ho and 2 Sb, and corners with 4 Ho and 2 Sb. Through its 6 Se, Ho shares edges with 6 Na, 3 Ho and 3 Sb, and corners with 6 Na. Through its 6 Se, Sb shares edges with 6 Na and 6 Ho, and corners with 6 Na.", "No moments survive from a start with parallel spins.", "The band gap is indirect, from a point near k = (0.24, 0.16, 0.23) to the zone-boundary point k = (0, 1, 0). The least direct gap lies at a point near k = (0.26, 0, 0.31). Here k is in the reciprocal axes of the conventional cell.", "In VASP's r²SCAN, the gap with spin–orbit coupling is 2.43 eV, against 2.45 eV without it."], "on_the_method": {"known_error": "On compounds with a large volume per atom in our tests, it missed measured formation enthalpies by 0.06 eV per atom and volumes by 1.7% on average. Its competing phases and elements may have used any of our builds. Put on one zero, their energies agreed within 0.13 meV per atom in nine of ten, but about one magnetic run in fifty ended in another state."}}, "run_times": {"relaxation_and_ground_state": ["The learned potential PET-OMat, first guess at the structure, which DFT may not use (12 atoms): 14 s on 4 vCPUs (AMD EPYC).", "Our DFT code, r²SCAN+rVV10 single point (12 atoms, 36 k-points, spin-polarised): 15 s on 4 vCPUs (AMD EPYC).", "Our DFT code, r²SCAN+rVV10 single point (12 atoms, 135 k-points): 11 s on 16 vCPUs (Intel Xeon).", "Our DFT code, r²SCAN+rVV10 relaxation (12 atoms, 36 k-points, 5 steps): 5 s on 16 vCPUs (AMD EPYC).", "Our DFT code, r²SCAN+rVV10 single point with band energies, 3 runs (12 atoms, 32 k-points): from 5 s (bands at 51 k-points) to 7 s (bands at 34 k-points) on 16 vCPUs (AMD EPYC), summing to 18 s.", "Our DFT code, r²SCAN+rVV10 single point with band energies (12 atoms, 32 k-points, bands at 17 k-points): 8 s on 4 vCPUs (AMD EPYC)."]}}